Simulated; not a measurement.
{"formula": "Ba3CaGa3", "space_group": "P6_3/mmc", "property": "electric field gradients and quadrupole couplings", "method": {"name": "r²SCAN", "program": "dft", "known_error": "In our tests on 74 crystals, 83 quadrupole couplings of various elements lay typically 10% from the measured ones, and within 25% four times in five, though small ones can be far off."}, "notes": ["The gradients are for atoms at rest. Vzz is the tensor's principal value of largest size. A coupling is the size of eQVzz/h, for the isotope's tabulated quadrupole moment Q (Stone, IAEA, INDC(NDS)-0833, 2021). A site's number counts its element's sites in the structure's order."], "caution": "Some of these results are doubtful; see the notes after them.", "values": {"sites": {"Ba1": {"Vzz_1e21_V_per_m2": 3.57, "asymmetry": 0.0, "isotope": "137Ba", "quadrupole_coupling_size_MHz": 20.4, "highest_NQR_line_MHz": 10.2}, "Ba2": {"Vzz_1e21_V_per_m2": 2.54, "asymmetry": 0.0, "isotope": "137Ba", "quadrupole_coupling_size_MHz": 14.5, "highest_NQR_line_MHz": 7.24}, "Ca": {"Vzz_1e21_V_per_m2": 0.82, "asymmetry": 0.0, "isotope": "43Ca", "quadrupole_coupling_size_MHz": 0.809, "highest_NQR_line_MHz": 0.173}, "Ga1": {"Vzz_1e21_V_per_m2": -7.12, "asymmetry": 0.0, "Vzz_axis": "along c (towards a neighbouring Ga)", "isotope": "69Ga", "quadrupole_coupling_size_MHz": 29.5, "highest_NQR_line_MHz": 14.7}, "Ga2": {"Vzz_1e21_V_per_m2": -3.12, "asymmetry": 0.0, "Vzz_axis": "along c (towards a neighbouring Ga)", "isotope": "69Ga", "quadrupole_coupling_size_MHz": 12.9, "highest_NQR_line_MHz": 6.46}}}, "structure": {"cell": {"a": 5.784, "c": 16.352}, "sites": [["Ba", "2b", 0, 0, 0.25], ["Ba", "4f", "1/3", "2/3", 0.611], ["Ca", "2a", 0, 0, 0], ["Ga", "2c", "1/3", "2/3", 0.25], ["Ga", "4f", "1/3", "2/3", 0.0978]], "relaxed_in": "r²SCAN", "starting_structure": "a calculated one from the Alexandria database"}, "ground_state": {"method": "r²SCAN", "program": "dft", "energy_above_hull_meV_per_atom": 34, "magnetic_order": "none"}, "notes_on_the_results": {"notes": ["By Löwdin's projections, Ga1's p orbital along the axis of Vzz holds 0.79 electrons, and the two across it 0.75 each on average; Ga2's p orbital along the axis of Vzz holds 0.78 electrons, and the two across it 0.78 each on average. These counts move charge from anions to cations, so they compare only between sites with like neighbours, and to about 0.03 electron. In our tests an imbalance of under 0.2 electron followed the gradient poorly.", "At Ba1, Ba2 and Ca, a coarser mesh of k-points may change the gradient by up to a quarter, or by 0.04 × 10²¹ V/m² where it is small."]}, "run_times": {"this_property": ["r²SCAN single point with electric field gradients (14 atoms, 484 k-points): 16 s on 16 vCPUs (AMD EPYC).", "r²SCAN single point with electric field gradients (14 atoms, 243 k-points): 15 s on 4 vCPUs (AMD EPYC).", "r²SCAN single point (14 atoms, 243 k-points): 18 s on 4 vCPUs (AMD EPYC).", "Together these used 6.5 vCPU-minutes."]}}